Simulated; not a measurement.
{"formula": "Pd4SnSb3", "space_group": "Imm2", "property": "relaxed structure and formation energy", "method": {"name": "r²SCAN", "program": "dft", "known_error": "On compounds other than oxides and halides in our tests, it missed measured formation enthalpies by 0.06 eV per atom and volumes by 1.6% on average. Its competing phases and elements may have used any of our builds. Put on one zero, their energies agreed within 0.13 meV per atom in nine of ten, but about one magnetic run in fifty ended in another state."}, "notes": ["A learned potential took the relaxation's first steps, and DFT finished it. No distortion of lower symmetry was looked for, except any that an order of spins or orbitals brings, so the crystal may be unstable against one.", "The values with spin–orbit coupling rest on a further run, with no atom moved. All the others leave it out.", "The hull is built from a list of measured and predicted phases of these elements, in the same method. Most of those were relaxed by a learned potential and then loosely by DFT, which in a few left the potential's cell as it was.", "In our tests the cohesive energies of 22 transition metals missed by 0.4 eV per atom on average, and a compound carries its elements' errors in proportion.", "The states at the Fermi level are averaged over about 0.1 eV.", "A label such as Pd1 counts that element's sites, in the structure's order.", "The formation energy is relative to fcc Pd (ferromagnetic in r²SCAN, unlike the real metal; the moments lower that metal by about 10 meV per Pd atom), grey Sn and rhombohedral Sb.", "Our list of phases has no other structure of this formula, so none was compared.", "r²SCAN puts grey tin, the reference for Sn, about 0.1 eV per atom too far below white tin, the metal (against the real difference in Mehl et al., arXiv:2010.07168). So a metal's formation energy can be about 0.1 eV too high for each Sn atom, as our fit to measured intermetallics also finds, with a wide scatter. That changes its energy above the hull only where elemental Sn is a competing phase."], "structure": {"cell": {"a": 4.094, "b": 11.307, "c": 7.063}, "sites": [["Pd", "4d", 0, 0.1246, 0], ["Pd", "4d", 0, 0.375, 0.0054], ["Sn", "2a", 0, 0, 0.3372], ["Sb", "2b", 0, 0.5, 0.3359], ["Sb", "4d", 0, 0.2548, 0.669]], "relaxed_in": "r²SCAN", "before_relaxation": {"source": "a calculated one, made by putting other elements into a structure from the Materials Project or the Crystallography Open Database and relaxing it with the learned potential PET-OMat", "space_group": "Imm2", "cell": {"a": 4.125, "b": 11.365, "c": 7.151}, "sites": [["Pd", "4d", 0, 0.1249, 0], ["Pd", "4d", 0, 0.375, 0.0069], ["Sn", "2a", 0, 0, 0.3365], ["Sb", "2b", 0, 0.5, 0.3365], ["Sb", "4d", 0, 0.2564, 0.6703]]}}, "values": {"formation_energy_eV_per_atom": -0.453, "energy_above_hull_meV_per_atom": 0, "cohesive_energy_eV_per_atom": 3.87, "band_gap_eV": 0.0, "states_at_fermi_level_per_eV_per_atom": 0.36, "unenhanced_sommerfeld_coefficient_mJ_per_K2_per_mol_of_atoms": 0.86, "density_g_per_cm3": 9.24, "volume_Å3_per_atom": 20.43, "magnetic_order": "none", "formation_energy_with_spin_orbit_eV_per_atom": -0.446, "band_gap_with_spin_orbit_eV": 0.0, "states_at_fermi_level_with_spin_orbit_per_eV_per_atom": 0.37, "dimensions_of_bonding": 3, "is_polar": true, "nearest_neighbours_Å": {"Pd–Sb": 2.73, "Pd–Sn": 2.76}, "neighbours": {"Pd1": "5 Sb (2 at 2.73, 2 at 2.74 and 1 at 2.76 Å), 1 Sn at 2.77 Å and 2 Pd at 2.82 and 2.83 Å", "Pd2": "4 Sb (1 at 2.73, 1 at 2.74 and 2 at 2.77 Å), 2 Sn at 2.76 Å and 2 Pd at 2.83 Å", "Sn": "6 Pd (4 at 2.76 and 2 at 2.77 Å)", "Sb1": "6 Pd (2 at 2.73 and 4 at 2.74 Å) [distorted trigonal prism]", "Sb2": "6 Pd at 2.73 to 2.77 Å [distorted trigonal prism]"}, "shortest_distances_of_other_pairs_Å": {"Sb–Sb": 3.64, "Sn–Sb": 3.65}, "lowest_mixture_of_other_formulas": [{"formula": "PdSb", "space_group": "P6_3/mmc", "share_of_atoms": 0.5, "formation_energy_eV_per_atom": -0.429, "structure_is_from": "the Materials Project"}, {"formula": "Pd2SnSb", "space_group": "P-6m2", "share_of_atoms": 0.5, "formation_energy_eV_per_atom": -0.472, "structure_is_by_analogy": true}], "energy_above_that_mixture_meV_per_atom": -3}, "notes_on_the_results": {"notes": ["No lower state came from starting with parallel spins."]}, "run_times": {"relaxation_and_ground_state": ["The learned potential PET-MAD, first guess at the structure, which DFT may not use (8 atoms): 17 s on 4 vCPUs (AMD EPYC).", "r²SCAN single point, 5 runs (8 atoms): from 13 s (288 k-points, light settings) to 30 s (288 k-points, spin-polarised, light settings) on 4 vCPUs (AMD EPYC), summing to 1.9 min.", "r²SCAN relaxation (8 atoms, 288 k-points, 5 steps): 14 s on 16 vCPUs (AMD EPYC).", "r²SCAN single point with band energies (8 atoms, 300 k-points, bands at 233 k-points): 22 s on 16 vCPUs (AMD EPYC).", "r²SCAN single point with density of states (8 atoms, 135 k-points, 1,080-point k-mesh for the density of states): 14 s on 16 vCPUs (AMD EPYC).", "r²SCAN+SOC single point with density of states (8 atoms, 135 k-points, 1,080-point k-mesh for the density of states): 35 s on 16 vCPUs (AMD EPYC).", "Together these used 31 vCPU-minutes."]}}